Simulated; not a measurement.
{"material": "amorphous La₀.₇Zn₀.₃O₁.₃₅ on 4H-SiC", "family": "amorphous insulators on GaN and silicon carbide", "design": {"channel": "4H-SiC", "host": "La", "guest": "Zn", "share": 0.3, "nitrogen": 0}, "what": "one periodic stack of amorphous La₀.₇Zn₀.₃O₁.₃₅ and 4H-SiC(0001), with two interfaces", "formula": "La28Zn12C120H24O66Si120", "method": "Quenched from the melt with the learned potential PET-MAD, and partly relaxed in r²SCAN with the channel's inner planes held. The barriers use this stack's line-up, HSE06 edges for the channel, and dielectric-dependent PBE0 edges for the vibrating glass. The channel is two mirrored halves, whose backs are capped with hydrogen and face each other across a gap.", "check_against_measurements": {"summary": "Barriers for holes were compared with 18 photoemission values from three groups, mostly of simple oxides on GaN. A change of insulator within one group's values was 0.63 eV off, against 1.03 eV for predicting no change, but among the metal oxides alone it was hardly better than predicting no change. Barriers for electrons failed the same check (1.6 eV off, no better than no change), and oxynitrides, the interface's own dipole and the other properties are unchecked.", "properties": {"barrier for holes": {"bar": "missed, with an error in a change of 0.63 eV, where 0.5 was allowed and predicting no change gives 1.03", "least_change_taken_as_resolved": "0.65 eV"}}, "failed": {"barrier for electrons": "an error in a change of 1.63 eV, against a bar of 0.50 and 1.60 for predicting no change"}}, "known_limit": "Against 12 measured cases on GaN and SiC, ten of this method's conduction edges were within about 0.8 eV, as often high as low. MgO's was about 3 eV too low, and that of an oxide of Al and Ti 1.5 eV too high. So a change in the barrier for electrons between insulators was no better than predicting none.", "caveats": ["By our own rule, a cell is partly crystallised if its cations' strongest Bragg peak is over half a perfect crystal's. Glassy ones have 0.15 to 0.4 of it, and some lie between.", "The hybrid's gaps of these glasses can miss those of real films by about 2 eV either way. Silica's is 9.9 eV against a measured 8.9 (Afanas'ev and Stesmans, 2000), and MgO's barriers on GaN are 2.3 eV for holes and 0.1 for electrons, against a measured 1.2 and 2.8 (Supardan and colleagues, 2019)."], "quench_ps": 13.8, "partly_crystallised": false, "strongest_bragg_peak_of_the_cations": 0.44, "barriers_ev": {"electrons": 0.429, "holes": 1.272}, "r2scan_gap_at_one_k_point_ev": 1.838, "largest_force_left_ev_angstrom": 0.065, "structure_from_learned_potential": {"lattice_angstrom": [[9.228, 5.328, 0.0], [-9.228, 5.328, 0.0], [0.0, 0.0, 46.458]], "sites_fractional": [["Si", 0.0053, 0.5025, 0.5896], ["Si", 0.1662, 0.8352, 0.5921], ["Si", 0.0004, 0.0021, 0.5888], ["Si", 0.1671, 0.3331, 0.5854], ["Si", 0.3337, 0.6663, 0.5912], ["Si", 0.331, 0.1647, 0.591], ["Si", 0.4966, 0.4954, 0.5913], ["Si", 0.6645, 0.8346, 0.5893], ["Si", 0.5001, 0.9995, 0.5924], ["Si", 0.6653, 0.3312, 0.5904], ["Si", 0.8331, 0.665, 0.5896], ["Si", 0.8388, 0.1707, 0.5899], ["C", 0.1695, 0.6701, 0.5769], ["C", 0.3339, 0.9997, 0.5775], ["C", 0.167, 0.166, 0.5755], ["C", 0.335, 0.5017, 0.5761], ["C", 0.4981, 0.8332, 0.5769], ["C", 0.4986, 0.3315, 0.5768], ["C", 0.6643, 0.665, 0.577], ["C", 0.8329, 0.0009, 0.5759], ["C", 0.6673, 0.1653, 0.5772], ["C", 0.8344, 0.4987, 0.5767], ["C", 1.0, 0.8337, 0.5765], ["C", 0.0014, 0.3356, 0.5749], ["Si", 0.1675, 0.6679, 0.5362], ["Si", 0.3337, 0.9998, 0.5366], ["Si", 0.1669, 0.1665, 0.5351], ["Si", 0.3338, 0.5006, 0.5355], ["Si", 0.4992, 0.8335, 0.5361], ["Si", 0.4997, 0.3329, 0.5362], ["Si", 0.666, 0.6661, 0.5361], ["Si", 0.8328, 0.9999, 0.5356], ["Si", 0.6661, 0.1659, 0.5363], ["Si", 0.8334, 0.4997, 0.536], ["Si", 0.0002, 0.8332, 0.5359], ["Si", 0.0001, 0.3337, 0.5349], ["C", 0.1667, 0.5, 0.5222], ["C", 0.3333, 0.8333, 0.5222], ["C", 0.1667, 1.0, 0.5222], ["C", 0.3333, 0.3333, 0.5222], ["C", 0.5, 0.6667, 0.5222], ["C", 0.5, 0.1667, 0.5222], ["C", 0.6667, 0.5, 0.5222], ["C", 0.8333, 0.8333, 0.5222], ["C", 0.6667, 1.0, 0.5222], ["C", 0.8333, 0.3333, 0.5222], ["C", 0.0, 0.6667, 0.5222], ["C", 0.0, 0.1667, 0.5222], ["Si", 0.1667, 0.5, 0.4815], ["Si", 0.3333, 0.8333, 0.4815], ["Si", 0.1667, 1.0, 0.4815], ["Si", 0.3333, 0.3333, 0.4815], ["Si", 0.5, 0.6667, 0.4815], ["Si", 0.5, 0.1667, 0.4815], ["Si", 0.6667, 0.5, 0.4815], ["Si", 0.8333, 0.8333, 0.4815], ["Si", 0.6667, 1.0, 0.4815], ["Si", 0.8333, 0.3333, 0.4815], ["Si", 0.0, 0.6667, 0.4815], ["Si", 0.0, 0.1667, 0.4815], ["C", 0.1667, 0.6667, 0.4679], ["C", 0.3333, 0.0, 0.4679], ["C", 0.1667, 0.1667, 0.4679], ["C", 0.3333, 0.5, 0.4679], ["C", 0.5, 0.8333, 0.4679], ["C", 0.5, 0.3333, 0.4679], ["C", 0.6667, 0.6667, 0.4679], ["C", 0.8333, 0.0, 0.4679], ["C", 0.6667, 0.1667, 0.4679], ["C", 0.8333, 0.5, 0.4679], ["C", 0.0, 0.8333, 0.4679], ["C", 0.0, 0.3333, 0.4679], ["Si", 0.1667, 0.6667, 0.4273], ["Si", 0.3333, 0.0, 0.4273], ["Si", 0.1667, 0.1667, 0.4273], ["Si", 0.3333, 0.5, 0.4273], ["Si", 0.5, 0.8333, 0.4273], ["Si", 0.5, 0.3333, 0.4273], ["Si", 0.6667, 0.6667, 0.4273], ["Si", 0.8333, 0.0, 0.4273], ["Si", 0.6667, 0.1667, 0.4273], ["Si", 0.8333, 0.5, 0.4273], ["Si", 0.0, 0.8333, 0.4273], ["Si", 0.0, 0.3333, 0.4273], ["C", 1.0, 0.5, 0.4139], ["C", 0.1667, 0.8333, 0.4139], ["C", 0.0, 0.0, 0.4139], ["C", 0.1667, 0.3333, 0.4139], ["C", 0.3333, 0.6667, 0.4139], ["C", 0.3333, 0.1667, 0.4139], ["C", 0.5, 0.5, 0.4139], ["C", 0.6667, 0.8333, 0.4139], ["C", 0.5, 1.0, 0.4139], ["C", 0.6667, 0.3333, 0.4139], ["C", 0.8333, 0.6667, 0.4139], ["C", 0.8333, 0.1667, 0.4139], ["Si", 1.0, 0.5, 0.3731], ["Si", 0.1667, 0.8333, 0.3731], ["Si", 0.0, 0.0, 0.3731], ["Si", 0.1667, 0.3333, 0.3731], ["Si", 0.3333, 0.6667, 0.3731], ["Si", 0.3333, 0.1667, 0.3731], ["Si", 0.5, 0.5, 0.3731], ["Si", 0.6667, 0.8333, 0.3731], ["Si", 0.5, 1.0, 0.3731], ["Si", 0.6667, 0.3333, 0.3731], ["Si", 0.8333, 0.6667, 0.3731], ["Si", 0.8333, 0.1667, 0.3731], ["C", 0.1667, 0.6667, 0.3595], ["C", 0.3333, 0.0, 0.3595], ["C", 0.1667, 0.1667, 0.3595], ["C", 0.3333, 0.5, 0.3595], ["C", 0.5, 0.8333, 0.3595], ["C", 0.5, 0.3333, 0.3595], ["C", 0.6667, 0.6667, 0.3595], ["C", 0.8333, 0.0, 0.3595], ["C", 0.6667, 0.1667, 0.3595], ["C", 0.8333, 0.5, 0.3595], ["C", 0.0, 0.8333, 0.3595], ["C", 0.0, 0.3333, 0.3595], ["H", 0.1667, 0.6667, 0.3365], ["H", 0.3333, 0.0, 0.3365], ["H", 0.1667, 0.1667, 0.3365], ["H", 0.3333, 0.5, 0.3365], ["H", 0.5, 0.8333, 0.3365], ["H", 0.5, 0.3333, 0.3365], ["H", 0.6667, 0.6667, 0.3365], ["H", 0.8333, 0.0, 0.3365], ["H", 0.6667, 0.1667, 0.3365], ["H", 0.8333, 0.5, 0.3365], ["H", 0.0, 0.8333, 0.3365], ["H", 0.0, 0.3333, 0.3365], ["Si", 0.9997, 0.5046, 0.0001], ["Si", 0.1649, 0.8351, 0.0035], ["Si", 0.9986, 0.0008, 0.9994], ["Si", 0.1704, 0.3371, 0.9997], ["Si", 0.333, 0.6727, 0.9995], ["Si", 0.3298, 0.1657, 0.9983], ["Si", 0.5021, 0.5018, 0.9979], ["Si", 0.6656, 0.8369, 0.9983], ["Si", 0.4992, 0.0024, 0.9996], ["Si", 0.6697, 0.3365, 0.0004], ["Si", 0.834, 0.6677, 0.0011], ["Si", 0.8369, 0.1711, 0.9999], ["C", 0.1657, 0.6677, 0.0143], ["C", 0.3339, 0.0033, 0.0138], ["C", 0.1662, 0.168, 0.0131], ["C", 0.3363, 0.5049, 0.0126], ["C", 0.5, 0.8366, 0.0133], ["C", 0.4989, 0.3332, 0.0124], ["C", 0.6664, 0.6693, 0.0128], ["C", 0.8328, 0.002, 0.0131], ["C", 0.6676, 0.168, 0.0133], ["C", 0.8342, 0.5019, 0.0145], ["C", 0.9986, 0.8357, 0.0145], ["C", 0.0029, 0.3382, 0.0133], ["Si", 0.1665, 0.6667, 0.0546], ["Si", 0.3334, 0.0007, 0.0543], ["Si", 0.1667, 0.167, 0.0538], ["Si", 0.3343, 0.501, 0.0536], ["Si", 0.5003, 0.8339, 0.0539], ["Si", 0.4994, 0.3333, 0.0535], ["Si", 0.666, 0.667, 0.0536], ["Si", 0.833, 0.0001, 0.0538], ["Si", 0.6667, 0.1665, 0.054], ["Si", 0.8334, 0.5001, 0.0546], ["Si", 0.9999, 0.8339, 0.0547], ["Si", 0.0006, 0.3342, 0.054], ["C", 0.1667, 0.5, 0.0676], ["C", 0.3333, 0.8333, 0.0676], ["C", 0.1667, 1.0, 0.0676], ["C", 0.3333, 0.3333, 0.0676], ["C", 0.5, 0.6667, 0.0676], ["C", 0.5, 0.1667, 0.0676], ["C", 0.6667, 0.5, 0.0676], ["C", 0.8333, 0.8333, 0.0676], ["C", 0.6667, 1.0, 0.0676], ["C", 0.8333, 0.3333, 0.0676], ["C", 0.0, 0.6667, 0.0676], ["C", 0.0, 0.1667, 0.0676], ["Si", 0.1667, 0.5, 0.1084], ["Si", 0.3333, 0.8333, 0.1084], ["Si", 0.1667, 1.0, 0.1084], ["Si", 0.3333, 0.3333, 0.1084], ["Si", 0.5, 0.6667, 0.1084], ["Si", 0.5, 0.1667, 0.1084], ["Si", 0.6667, 0.5, 0.1084], ["Si", 0.8333, 0.8333, 0.1084], ["Si", 0.6667, 1.0, 0.1084], ["Si", 0.8333, 0.3333, 0.1084], ["Si", 0.0, 0.6667, 0.1084], ["Si", 0.0, 0.1667, 0.1084], ["C", 0.1667, 0.6667, 0.122], ["C", 0.3333, 0.0, 0.122], ["C", 0.1667, 0.1667, 0.122], ["C", 0.3333, 0.5, 0.122], ["C", 0.5, 0.8333, 0.122], ["C", 0.5, 0.3333, 0.122], ["C", 0.6667, 0.6667, 0.122], ["C", 0.8333, 0.0, 0.122], ["C", 0.6667, 0.1667, 0.122], ["C", 0.8333, 0.5, 0.122], ["C", 0.0, 0.8333, 0.122], ["C", 0.0, 0.3333, 0.122], ["Si", 0.1667, 0.6667, 0.1626], ["Si", 0.3333, 0.0, 0.1626], ["Si", 0.1667, 0.1667, 0.1626], ["Si", 0.3333, 0.5, 0.1626], ["Si", 0.5, 0.8333, 0.1626], ["Si", 0.5, 0.3333, 0.1626], ["Si", 0.6667, 0.6667, 0.1626], ["Si", 0.8333, 0.0, 0.1626], ["Si", 0.6667, 0.1667, 0.1626], ["Si", 0.8333, 0.5, 0.1626], ["Si", 0.0, 0.8333, 0.1626], ["Si", 0.0, 0.3333, 0.1626], ["C", 1.0, 0.5, 0.176], ["C", 0.1667, 0.8333, 0.176], ["C", 0.0, 0.0, 0.176], ["C", 0.1667, 0.3333, 0.176], ["C", 0.3333, 0.6667, 0.176], ["C", 0.3333, 0.1667, 0.176], ["C", 0.5, 0.5, 0.176], ["C", 0.6667, 0.8333, 0.176], ["C", 0.5, 1.0, 0.176], ["C", 0.6667, 0.3333, 0.176], ["C", 0.8333, 0.6667, 0.176], ["C", 0.8333, 0.1667, 0.176], ["Si", 1.0, 0.5, 0.2168], ["Si", 0.1667, 0.8333, 0.2168], ["Si", 0.0, 0.0, 0.2168], ["Si", 0.1667, 0.3333, 0.2168], ["Si", 0.3333, 0.6667, 0.2168], ["Si", 0.3333, 0.1667, 0.2168], ["Si", 0.5, 0.5, 0.2168], ["Si", 0.6667, 0.8333, 0.2168], ["Si", 0.5, 1.0, 0.2168], ["Si", 0.6667, 0.3333, 0.2168], ["Si", 0.8333, 0.6667, 0.2168], ["Si", 0.8333, 0.1667, 0.2168], ["C", 0.1667, 0.6667, 0.2304], ["C", 0.3333, 0.0, 0.2304], ["C", 0.1667, 0.1667, 0.2304], ["C", 0.3333, 0.5, 0.2304], ["C", 0.5, 0.8333, 0.2304], ["C", 0.5, 0.3333, 0.2304], ["C", 0.6667, 0.6667, 0.2304], ["C", 0.8333, 0.0, 0.2304], ["C", 0.6667, 0.1667, 0.2304], ["C", 0.8333, 0.5, 0.2304], ["C", 0.0, 0.8333, 0.2304], ["C", 0.0, 0.3333, 0.2304], ["H", 0.1667, 0.6667, 0.2534], ["H", 0.3333, 0.0, 0.2534], ["H", 0.1667, 0.1667, 0.2534], ["H", 0.3333, 0.5, 0.2534], ["H", 0.5, 0.8333, 0.2534], ["H", 0.5, 0.3333, 0.2534], ["H", 0.6667, 0.6667, 0.2534], ["H", 0.8333, 0.0, 0.2534], ["H", 0.6667, 0.1667, 0.2534], ["H", 0.8333, 0.5, 0.2534], ["H", 0.0, 0.8333, 0.2534], ["H", 0.0, 0.3333, 0.2534], ["Zn", 0.0085, 0.3525, 0.9467], ["La", 0.1169, 0.1475, 0.9255], ["O", 0.4268, 0.3027, 0.7388], ["La", 0.2966, 0.3519, 0.8583], ["O", 0.9919, 0.7021, 0.6908], ["O", 0.503, 0.4981, 0.9628], ["O", 0.8692, 0.0362, 0.9124], ["La", 0.8493, 0.4854, 0.6575], ["O", 0.5282, 0.876, 0.6868], ["O", 0.214, 0.2448, 0.6794], ["La", 0.307, 0.8099, 0.6627], ["O", 0.6785, 0.4511, 0.7783], ["O", 0.0937, 0.9144, 0.9109], ["O", 0.6636, 0.8433, 0.9634], ["O", 0.2387, 0.3103, 0.8082], ["O", 0.6612, 0.3292, 0.6253], ["O", 0.6582, 0.6805, 0.7242], ["La", 0.4982, 0.0652, 0.7232], ["O", 0.5461, 0.5707, 0.8363], ["La", 0.547, 0.6589, 0.6625], ["La", 0.477, 0.2762, 0.6621], ["La", 0.2647, 0.5386, 0.7987], ["O", 0.8323, 0.6651, 0.6247], ["O", 0.2459, 0.5466, 0.8499], ["O", 0.1201, 0.1127, 0.8643], ["Zn", 0.562, 0.9835, 0.7895], ["O", 0.987, 0.126, 0.7695], ["Zn", 0.9712, 0.2928, 0.7683], ["La", 0.8256, 0.9177, 0.7435], ["O", 0.4803, 0.8001, 0.8101], ["La", 0.1543, 0.4007, 0.6524], ["La", 0.5101, 0.2903, 0.9299], ["O", 0.8638, 0.1878, 0.6243], ["O", 0.1642, 0.8381, 0.6271], ["O", 0.8488, 0.1842, 0.9648], ["La", 0.4955, 0.7709, 0.8617], ["La", 0.4245, 0.6974, 0.7302], ["O", 0.8252, 0.8724, 0.678], ["O", 0.5866, 0.6869, 0.8986], ["O", 0.8049, 0.8104, 0.789], ["O", 0.9403, 0.2594, 0.8557], ["O", 0.3231, 0.6856, 0.9648], ["Zn", 0.1197, 0.8448, 0.7263], ["Zn", 0.5828, 0.5038, 0.7461], ["O", 0.4158, 0.2028, 0.8436], ["O", 0.487, 0.1099, 0.773], ["La", 0.1137, 0.9993, 0.6676], ["O", 0.0197, 0.5003, 0.6243], ["O", 0.828, 0.596, 0.9065], ["Zn", 0.8932, 0.3361, 0.8231], ["Zn", 0.8362, 0.0674, 0.8731], ["O", 0.1083, 0.3861, 0.911], ["La", 0.3683, 0.5596, 0.9296], ["O", 0.4895, 0.0049, 0.9646], ["O", 0.6551, 0.5184, 0.6768], ["O", 0.2758, 0.7991, 0.7244], ["Zn", 0.6027, 0.702, 0.8013], ["Zn", 0.837, 0.507, 0.942], ["Zn", 0.838, 0.8361, 0.6381], ["O", 0.3192, 0.1517, 0.9632], ["La", 0.015, 0.5214, 0.726], ["O", 0.4787, 0.4837, 0.6262], ["La", 0.969, 0.0188, 0.8202], ["O", 0.2694, 0.7193, 0.9003], ["O", 0.5029, 0.9935, 0.6277], ["O", 0.8268, 0.2984, 0.7439], ["O", 0.6665, 0.8408, 0.6247], ["La", 0.2008, 0.2517, 0.7296], ["Zn", 0.8067, 0.6929, 0.6971], ["O", 0.4076, 0.065, 0.9056], ["O", 0.7271, 0.2856, 0.9079], ["O", 0.0003, 0.5131, 0.9644], ["O", 0.1781, 0.4573, 0.7465], ["La", 0.2201, 0.9718, 0.8678], ["O", 0.3144, 0.1598, 0.6255], ["O", 0.9905, 0.699, 0.7535], ["O", 0.3513, 0.3441, 0.9069], ["O", 0.6053, 0.93, 0.7496], ["O", 0.8443, 0.6669, 0.9664], ["O", 0.9942, 0.9895, 0.9647], ["O", 0.0741, 0.9968, 0.7217], ["La", 0.9038, 0.6384, 0.7971], ["O", 0.9884, 0.3995, 0.6821], ["O", 0.8334, 0.4747, 0.8443], ["O", 0.7808, 0.8874, 0.8511], ["La", 0.6371, 0.2213, 0.861], ["O", 0.002, 0.0093, 0.6238], ["Zn", 0.6985, 0.2758, 0.7743], ["La", 0.6699, 0.061, 0.9286], ["La", 0.7095, 0.0688, 0.661], ["O", 0.6435, 0.2166, 0.6843], ["O", 0.6843, 0.3451, 0.9655], ["La", 0.0448, 0.5035, 0.8794], ["O", 0.7056, 0.1762, 0.8103], ["O", 0.467, 0.5636, 0.7723], ["O", 0.0158, 0.8273, 0.8344], ["O", 0.3255, 0.5774, 0.6849], ["O", 0.6224, 0.0116, 0.8767], ["O", 0.3353, 0.6558, 0.6264], ["O", 0.333, 0.0283, 0.6836], ["La", 0.763, 0.6563, 0.8633], ["La", 0.2582, 0.8658, 0.9371], ["O", 0.1736, 0.3399, 0.9646], ["La", 0.4404, 0.2915, 0.7946], ["La", 0.8129, 0.8005, 0.9309], ["O", 0.0104, 0.4643, 0.7932]]}, "structure_after_r2scan": {"lattice_angstrom": [[9.228, 5.328, 0.0], [-9.228, 5.328, 0.0], [0.0, 0.0, 46.458]], "sites_fractional": [["Si", 0.0065, 0.5031, 0.5896], ["Si", 0.1668, 0.8346, 0.5921], ["Si", 0.9991, 1.0, 0.5888], ["Si", 0.1671, 0.3317, 0.58], ["Si", 0.3335, 0.6664, 0.5911], ["Si", 0.3328, 0.164, 0.5911], ["Si", 0.4974, 0.4933, 0.5913], ["Si", 0.6644, 0.8328, 0.5892], ["Si", 0.5003, 0.9982, 0.5922], ["Si", 0.6657, 0.3298, 0.5904], ["Si", 0.8333, 0.6637, 0.5897], ["Si", 0.8382, 0.168, 0.5898], ["C", 0.1698, 0.6698, 0.5767], ["C", 0.3342, 0.9992, 0.5775], ["C", 0.1672, 0.1646, 0.5755], ["C", 0.3346, 0.5001, 0.5763], ["C", 0.4984, 0.8319, 0.5768], ["C", 0.4992, 0.3305, 0.5767], ["C", 0.6642, 0.6634, 0.5771], ["C", 0.8327, 0.9993, 0.5758], ["C", 0.6679, 0.1644, 0.5772], ["C", 0.8349, 0.4976, 0.5769], ["C", 0.0003, 0.8328, 0.5766], ["C", 0.0014, 0.3345, 0.5749], ["Si", 0.1676, 0.6685, 0.5362], ["Si", 0.3342, 0.9997, 0.5367], ["Si", 0.1669, 0.1653, 0.5345], ["Si", 0.3344, 0.5011, 0.5349], ["Si", 0.4992, 0.8336, 0.5362], ["Si", 0.5003, 0.3326, 0.5362], ["Si", 0.6662, 0.6656, 0.5362], ["Si", 0.8323, 0.9992, 0.5356], ["Si", 0.666, 0.1653, 0.5364], ["Si", 0.8336, 0.4999, 0.5361], ["Si", 0.9999, 0.8327, 0.5361], ["Si", 0.9993, 0.3336, 0.5343], ["C", 0.1667, 0.5, 0.5222], ["C", 0.3333, 0.8333, 0.5222], ["C", 0.1667, 1.0, 0.5222], ["C", 0.3333, 0.3333, 0.5222], ["C", 0.5, 0.6667, 0.5222], ["C", 0.5, 0.1667, 0.5222], ["C", 0.6667, 0.5, 0.5222], ["C", 0.8333, 0.8333, 0.5222], ["C", 0.6667, 1.0, 0.5222], ["C", 0.8333, 0.3333, 0.5222], ["C", 0.0, 0.6667, 0.5222], ["C", 0.0, 0.1667, 0.5222], ["Si", 0.1667, 0.5, 0.4815], ["Si", 0.3333, 0.8333, 0.4815], ["Si", 0.1667, 1.0, 0.4815], ["Si", 0.3333, 0.3333, 0.4815], ["Si", 0.5, 0.6667, 0.4815], ["Si", 0.5, 0.1667, 0.4815], ["Si", 0.6667, 0.5, 0.4815], ["Si", 0.8333, 0.8333, 0.4815], ["Si", 0.6667, 1.0, 0.4815], ["Si", 0.8333, 0.3333, 0.4815], ["Si", 0.0, 0.6667, 0.4815], ["Si", 0.0, 0.1667, 0.4815], ["C", 0.1667, 0.6667, 0.4679], ["C", 0.3333, 0.0, 0.4679], ["C", 0.1667, 0.1667, 0.4679], ["C", 0.3333, 0.5, 0.4679], ["C", 0.5, 0.8333, 0.4679], ["C", 0.5, 0.3333, 0.4679], ["C", 0.6667, 0.6667, 0.4679], ["C", 0.8333, 0.0, 0.4679], ["C", 0.6667, 0.1667, 0.4679], ["C", 0.8333, 0.5, 0.4679], ["C", 0.0, 0.8333, 0.4679], ["C", 0.0, 0.3333, 0.4679], ["Si", 0.1667, 0.6667, 0.4273], ["Si", 0.3333, 0.0, 0.4273], ["Si", 0.1667, 0.1667, 0.4273], ["Si", 0.3333, 0.5, 0.4273], ["Si", 0.5, 0.8333, 0.4273], ["Si", 0.5, 0.3333, 0.4273], ["Si", 0.6667, 0.6667, 0.4273], ["Si", 0.8333, 0.0, 0.4273], ["Si", 0.6667, 0.1667, 0.4273], ["Si", 0.8333, 0.5, 0.4273], ["Si", 0.0, 0.8333, 0.4273], ["Si", 0.0, 0.3333, 0.4273], ["C", 1.0, 0.5, 0.4139], ["C", 0.1667, 0.8333, 0.4139], ["C", 0.0, 0.0, 0.4139], ["C", 0.1667, 0.3333, 0.4139], ["C", 0.3333, 0.6667, 0.4139], ["C", 0.3333, 0.1667, 0.4139], ["C", 0.5, 0.5, 0.4139], ["C", 0.6667, 0.8333, 0.4139], ["C", 0.5, 1.0, 0.4139], ["C", 0.6667, 0.3333, 0.4139], ["C", 0.8333, 0.6667, 0.4139], ["C", 0.8333, 0.1667, 0.4139], ["Si", 1.0, 0.5, 0.3731], ["Si", 0.1667, 0.8333, 0.3731], ["Si", 0.0, 0.0, 0.3731], ["Si", 0.1667, 0.3333, 0.3731], ["Si", 0.3333, 0.6667, 0.3731], ["Si", 0.3333, 0.1667, 0.3731], ["Si", 0.5, 0.5, 0.3731], ["Si", 0.6667, 0.8333, 0.3731], ["Si", 0.5, 1.0, 0.3731], ["Si", 0.6667, 0.3333, 0.3731], ["Si", 0.8333, 0.6667, 0.3731], ["Si", 0.8333, 0.1667, 0.3731], ["C", 0.1667, 0.6667, 0.3595], ["C", 0.3333, 0.0, 0.3595], ["C", 0.1667, 0.1667, 0.3595], ["C", 0.3333, 0.5, 0.3595], ["C", 0.5, 0.8333, 0.3595], ["C", 0.5, 0.3333, 0.3595], ["C", 0.6667, 0.6667, 0.3595], ["C", 0.8333, 0.0, 0.3595], ["C", 0.6667, 0.1667, 0.3595], ["C", 0.8333, 0.5, 0.3595], ["C", 0.0, 0.8333, 0.3595], ["C", 0.0, 0.3333, 0.3595], ["H", 0.1667, 0.6667, 0.3365], ["H", 0.3333, 0.0, 0.3365], ["H", 0.1667, 0.1667, 0.3365], ["H", 0.3333, 0.5, 0.3365], ["H", 0.5, 0.8333, 0.3365], ["H", 0.5, 0.3333, 0.3365], ["H", 0.6667, 0.6667, 0.3365], ["H", 0.8333, 0.0, 0.3365], ["H", 0.6667, 0.1667, 0.3365], ["H", 0.8333, 0.5, 0.3365], ["H", 0.0, 0.8333, 0.3365], ["H", 0.0, 0.3333, 0.3365], ["Si", 0.997, 0.501, 1.0], ["Si", 0.1643, 0.834, 0.0096], ["Si", 0.9977, 0.0009, 0.9993], ["Si", 0.1689, 0.3346, 0.9997], ["Si", 0.3346, 0.671, 0.9989], ["Si", 0.3274, 0.1641, 0.9986], ["Si", 0.5018, 0.4994, 0.9982], ["Si", 0.6656, 0.8349, 0.9983], ["Si", 0.5004, 0.0007, 0.9995], ["Si", 0.6687, 0.3348, 0.0006], ["Si", 0.8336, 0.6651, 0.0011], ["Si", 0.8349, 0.1689, 0.9996], ["C", 0.1654, 0.6663, 0.0137], ["C", 0.3332, 0.0011, 0.0137], ["C", 0.1651, 0.1666, 0.0133], ["C", 0.3354, 0.5032, 0.0125], ["C", 0.4998, 0.8347, 0.0132], ["C", 0.4976, 0.3307, 0.0126], ["C", 0.6668, 0.6677, 0.0127], ["C", 0.8321, 0.0007, 0.0131], ["C", 0.6666, 0.1666, 0.0133], ["C", 0.8336, 0.5004, 0.0147], ["C", 0.998, 0.8348, 0.0146], ["C", 0.0017, 0.3364, 0.0132], ["Si", 0.1664, 0.6655, 0.0551], ["Si", 0.3342, 0.0011, 0.055], ["Si", 0.1664, 0.1672, 0.0538], ["Si", 0.3346, 0.5008, 0.0534], ["Si", 0.5008, 0.8334, 0.0537], ["Si", 0.499, 0.3331, 0.0534], ["Si", 0.6659, 0.6664, 0.0535], ["Si", 0.8329, 0.0004, 0.0536], ["Si", 0.667, 0.1661, 0.0538], ["Si", 0.8328, 0.4993, 0.0545], ["Si", 0.9988, 0.8338, 0.0554], ["Si", 0.9998, 0.3334, 0.0538], ["C", 0.1667, 0.5, 0.0676], ["C", 0.3333, 0.8333, 0.0676], ["C", 0.1667, 1.0, 0.0676], ["C", 0.3333, 0.3333, 0.0676], ["C", 0.5, 0.6667, 0.0676], ["C", 0.5, 0.1667, 0.0676], ["C", 0.6667, 0.5, 0.0676], ["C", 0.8333, 0.8333, 0.0676], ["C", 0.6667, 1.0, 0.0676], ["C", 0.8333, 0.3333, 0.0676], ["C", 0.0, 0.6667, 0.0676], ["C", 0.0, 0.1667, 0.0676], ["Si", 0.1667, 0.5, 0.1084], ["Si", 0.3333, 0.8333, 0.1084], ["Si", 0.1667, 1.0, 0.1084], ["Si", 0.3333, 0.3333, 0.1084], ["Si", 0.5, 0.6667, 0.1084], ["Si", 0.5, 0.1667, 0.1084], ["Si", 0.6667, 0.5, 0.1084], ["Si", 0.8333, 0.8333, 0.1084], ["Si", 0.6667, 1.0, 0.1084], ["Si", 0.8333, 0.3333, 0.1084], ["Si", 0.0, 0.6667, 0.1084], ["Si", 0.0, 0.1667, 0.1084], ["C", 0.1667, 0.6667, 0.122], ["C", 0.3333, 0.0, 0.122], ["C", 0.1667, 0.1667, 0.122], ["C", 0.3333, 0.5, 0.122], ["C", 0.5, 0.8333, 0.122], ["C", 0.5, 0.3333, 0.122], ["C", 0.6667, 0.6667, 0.122], ["C", 0.8333, 0.0, 0.122], ["C", 0.6667, 0.1667, 0.122], ["C", 0.8333, 0.5, 0.122], ["C", 0.0, 0.8333, 0.122], ["C", 0.0, 0.3333, 0.122], ["Si", 0.1667, 0.6667, 0.1626], ["Si", 0.3333, 0.0, 0.1626], ["Si", 0.1667, 0.1667, 0.1626], ["Si", 0.3333, 0.5, 0.1626], ["Si", 0.5, 0.8333, 0.1626], ["Si", 0.5, 0.3333, 0.1626], ["Si", 0.6667, 0.6667, 0.1626], ["Si", 0.8333, 0.0, 0.1626], ["Si", 0.6667, 0.1667, 0.1626], ["Si", 0.8333, 0.5, 0.1626], ["Si", 0.0, 0.8333, 0.1626], ["Si", 0.0, 0.3333, 0.1626], ["C", 1.0, 0.5, 0.176], ["C", 0.1667, 0.8333, 0.176], ["C", 0.0, 0.0, 0.176], ["C", 0.1667, 0.3333, 0.176], ["C", 0.3333, 0.6667, 0.176], ["C", 0.3333, 0.1667, 0.176], ["C", 0.5, 0.5, 0.176], ["C", 0.6667, 0.8333, 0.176], ["C", 0.5, 1.0, 0.176], ["C", 0.6667, 0.3333, 0.176], ["C", 0.8333, 0.6667, 0.176], ["C", 0.8333, 0.1667, 0.176], ["Si", 1.0, 0.5, 0.2168], ["Si", 0.1667, 0.8333, 0.2168], ["Si", 0.0, 0.0, 0.2168], ["Si", 0.1667, 0.3333, 0.2168], ["Si", 0.3333, 0.6667, 0.2168], ["Si", 0.3333, 0.1667, 0.2168], ["Si", 0.5, 0.5, 0.2168], ["Si", 0.6667, 0.8333, 0.2168], ["Si", 0.5, 1.0, 0.2168], ["Si", 0.6667, 0.3333, 0.2168], ["Si", 0.8333, 0.6667, 0.2168], ["Si", 0.8333, 0.1667, 0.2168], ["C", 0.1667, 0.6667, 0.2304], ["C", 0.3333, 0.0, 0.2304], ["C", 0.1667, 0.1667, 0.2304], ["C", 0.3333, 0.5, 0.2304], ["C", 0.5, 0.8333, 0.2304], ["C", 0.5, 0.3333, 0.2304], ["C", 0.6667, 0.6667, 0.2304], ["C", 0.8333, 0.0, 0.2304], ["C", 0.6667, 0.1667, 0.2304], ["C", 0.8333, 0.5, 0.2304], ["C", 0.0, 0.8333, 0.2304], ["C", 0.0, 0.3333, 0.2304], ["H", 0.1667, 0.6667, 0.2534], ["H", 0.3333, 0.0, 0.2534], ["H", 0.1667, 0.1667, 0.2534], ["H", 0.3333, 0.5, 0.2534], ["H", 0.5, 0.8333, 0.2534], ["H", 0.5, 0.3333, 0.2534], ["H", 0.6667, 0.6667, 0.2534], ["H", 0.8333, 0.0, 0.2534], ["H", 0.6667, 0.1667, 0.2534], ["H", 0.8333, 0.5, 0.2534], ["H", 0.0, 0.8333, 0.2534], ["H", 0.0, 0.3333, 0.2534], ["Zn", 0.0057, 0.3474, 0.9466], ["La", 0.1143, 0.1394, 0.9252], ["O", 0.4434, 0.2822, 0.7337], ["La", 0.3105, 0.3348, 0.8584], ["O", 0.0006, 0.6964, 0.6894], ["O", 0.5036, 0.4938, 0.9632], ["O", 0.8666, 0.0248, 0.9122], ["La", 0.8511, 0.479, 0.657], ["O", 0.5307, 0.8644, 0.6855], ["O", 0.2132, 0.2358, 0.6792], ["La", 0.3047, 0.7983, 0.663], ["O", 0.6866, 0.4348, 0.7768], ["O", 0.0812, 0.9017, 0.9123], ["O", 0.6617, 0.8379, 0.9633], ["O", 0.2447, 0.288, 0.8083], ["O", 0.6611, 0.3263, 0.6253], ["O", 0.6645, 0.6697, 0.7245], ["La", 0.4989, 0.0595, 0.7227], ["O", 0.5603, 0.5571, 0.8353], ["La", 0.5506, 0.6547, 0.6623], ["La", 0.4772, 0.2699, 0.6626], ["La", 0.2721, 0.5164, 0.7984], ["O", 0.8327, 0.6624, 0.6249], ["O", 0.2625, 0.5344, 0.8503], ["O", 0.1241, 0.0987, 0.8645], ["Zn", 0.5709, 0.9676, 0.7878], ["O", 0.9936, 0.1122, 0.77], ["Zn", 0.982, 0.2809, 0.7673], ["La", 0.8344, 0.9076, 0.7432], ["O", 0.4868, 0.775, 0.8057], ["La", 0.1565, 0.3934, 0.6521], ["La", 0.5081, 0.2715, 0.9307], ["O", 0.8684, 0.1879, 0.6241], ["O", 0.165, 0.8356, 0.6271], ["O", 0.8435, 0.1802, 0.9645], ["La", 0.5124, 0.7589, 0.8582], ["La", 0.4331, 0.6898, 0.7304], ["O", 0.8303, 0.865, 0.6779], ["O", 0.5776, 0.6819, 0.8996], ["O", 0.8138, 0.7944, 0.7881], ["O", 0.9348, 0.2436, 0.8557], ["O", 0.3216, 0.681, 0.9642], ["Zn", 0.1241, 0.8325, 0.725], ["Zn", 0.5902, 0.4837, 0.7436], ["O", 0.4281, 0.1933, 0.8436], ["O", 0.492, 0.0957, 0.7731], ["La", 0.1142, 0.9892, 0.6668], ["O", 0.0236, 0.4976, 0.624], ["O", 0.8118, 0.579, 0.9069], ["Zn", 0.8991, 0.3193, 0.8217], ["Zn", 0.8359, 0.0509, 0.8724], ["O", 0.1113, 0.3847, 0.9116], ["La", 0.3702, 0.5448, 0.9303], ["O", 0.4874, 0.0032, 0.9647], ["O", 0.6589, 0.5131, 0.6767], ["O", 0.2834, 0.7899, 0.7235], ["Zn", 0.6112, 0.6768, 0.7986], ["Zn", 0.8356, 0.5041, 0.9424], ["Zn", 0.8395, 0.8356, 0.6376], ["O", 0.3126, 0.1425, 0.9637], ["La", 0.0261, 0.5095, 0.7251], ["O", 0.4747, 0.4795, 0.6261], ["La", 0.9807, 0.0074, 0.8199], ["O", 0.2302, 0.7284, 0.8961], ["O", 0.5031, 0.9914, 0.6274], ["O", 0.8379, 0.2883, 0.7432], ["O", 0.6675, 0.8384, 0.6247], ["La", 0.2148, 0.24, 0.7294], ["Zn", 0.8129, 0.6852, 0.6967], ["O", 0.3957, 0.0423, 0.908], ["O", 0.7136, 0.2634, 0.9079], ["O", 0.0005, 0.5107, 0.9643], ["O", 0.1833, 0.4404, 0.7465], ["La", 0.2168, 0.9459, 0.8697], ["O", 0.3132, 0.1599, 0.6254], ["O", 0.9989, 0.6839, 0.752], ["O", 0.3535, 0.3327, 0.9078], ["O", 0.6135, 0.9205, 0.748], ["O", 0.8536, 0.6691, 0.9666], ["O", 0.9922, 0.9844, 0.9649], ["O", 0.0806, 0.9865, 0.7216], ["La", 0.9112, 0.6225, 0.7955], ["O", 0.9926, 0.3909, 0.6808], ["O", 0.8392, 0.4614, 0.8434], ["O", 0.7856, 0.8741, 0.8501], ["La", 0.6465, 0.2092, 0.86], ["O", 0.0027, 0.0097, 0.6237], ["Zn", 0.7061, 0.2586, 0.7732], ["La", 0.663, 0.0419, 0.9282], ["La", 0.7071, 0.0627, 0.6598], ["O", 0.6464, 0.212, 0.6837], ["O", 0.6847, 0.346, 0.966], ["La", 0.054, 0.4953, 0.8771], ["O", 0.7137, 0.1572, 0.8088], ["O", 0.4689, 0.5301, 0.7712], ["O", 0.0187, 0.807, 0.8345], ["O", 0.3247, 0.5661, 0.6848], ["O", 0.6195, 0.9941, 0.876], ["O", 0.3352, 0.652, 0.6261], ["O", 0.3335, 0.0194, 0.6831], ["La", 0.7786, 0.6448, 0.8619], ["La", 0.2456, 0.8523, 0.9377], ["O", 0.1702, 0.3338, 0.9646], ["La", 0.4515, 0.2783, 0.7947], ["La", 0.8082, 0.7906, 0.9305], ["O", 0.0213, 0.4515, 0.7933]]}, "definitions": "The barrier for holes is the channel's valence edge less the insulator's, and that for electrons is the insulator's conduction edge less the channel's. By our own rule, the glass's valence edge passes over one filled level for every 20 anions, which in oxides usually puts it 0.2 to 0.7 eV under the highest, and with nitrogen can put it further. Its conduction edge passes over up to as many empty levels that are spread over fewer than ten atoms.", "run_times": ["r²SCAN and HSE06 on the channel's crystal (8 atoms): 8 s on 16 vCPUs (Intel Xeon).", "melt, quench and vibrations of the glass with PET-MAD, 6 runs (101 atoms): 1,737 to 2,288 s each on 4 vCPUs (AMD EPYC).", "r²SCAN relaxation of the glass in the DFT code, 6 runs (101 atoms): 233 to 1,755 s each on 16 vCPUs (AMD EPYC, Intel Xeon).", "levels of the glass in the DFT code, once with HSE06 and twice with dielectric-dependent PBE0, 6 runs (101 atoms): 475 to 883 s each on 16 vCPUs (AMD EPYC, Intel Xeon).", "melt and quench of the insulator on the channel with PET-MAD, 10 runs (274 atoms): 927 to 1,659 s each on 16 vCPUs (AMD EPYC, Intel Xeon).", "r²SCAN relaxation of the stack in the DFT code, 10 runs (370 atoms): 252 to 1,407 s each on 16 vCPUs (AMD EPYC, Intel Xeon)."]}